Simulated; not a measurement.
{"formula": "ZrNCl", "space_group": "Pmmn", "property": "effective masses", "method": {"name": "r²SCAN+rVV10 without spin–orbit coupling or phonons, as the bare bands' conductivity masses, averaged over each edge's carriers at 300 K", "program": "The DFT code and BoltzTraP2 26.3.1", "known_error": "In our tests against HSE06 with spin–orbit coupling, r²SCAN's mean masses were 8% off for the electrons of 12 semiconductors and 13% off for the holes of nine, which were mostly too light."}, "notes": ["The layers lie in the ab plane.", "A carrier's mass is the harmonic mean over directions.", "The distance to the next band is the least at one k-point, among the states within 0.1 eV of the edge.", "Values are capped at 50 mₑ. A heavier mass is only rough, and the interpolation's noise can make it far too light.", "The remaining notes are on the crystal's structure and ground state.", "The gap in r²SCAN+rVV10 is typically 20 to 30% too narrow, by our tests."], "structure": {"origin_choice": 2, "cell": {"a": 3.536, "b": 4.118, "c": 8.095}, "sites": [["Zr", "2a", 0.25, 0.25, 0.1108], ["N", "2b", 0.25, 0.75, 0.0387], ["Cl", "2b", 0.25, 0.75, 0.6518]], "relaxed_in": "r²SCAN+rVV10", "starting_structure": "a calculated one from the Materials Cloud three-dimensional crystals database, as copied in the data set Massive Atomic Diversity"}, "values": {"electron_mass_mₑ": 0.57, "electron_masses_by_direction_mₑ": {"along b": 0.35, "along a": 0.42, "along c": "over 50"}, "electron_mass_within_layers_mₑ": 0.38, "electron_density_of_states_mass_mₑ": 1.6, "effective_density_of_conduction_states_at_300_K_per_cm3": 4.9e+19, "conduction_bottom_at": "Γ", "distance_to_the_next_conduction_band_eV": 1.05, "hole_mass_mₑ": 0.76, "hole_masses_by_direction_mₑ": {"along a": 0.38, "along b": 0.77, "along c": 46}, "hole_mass_within_layers_mₑ": 0.51, "hole_density_of_states_mass_mₑ": 1.5, "effective_density_of_valence_states_at_300_K_per_cm3": 4.8e+19, "valence_top_at": "Γ", "distance_to_the_next_valence_band_eV": 0.94}, "ground_state": {"method": "r²SCAN+rVV10", "program": "dft", "energy_above_hull_meV_per_atom": 59, "magnetic_order": "none"}, "notes_on_the_results": {"notes": ["Electrons, whose edge lies at Γ: 0.35 mₑ along b, 0.42 along a and over 33000 along c, with a harmonic mean of 0.57. Within the layers the mass runs from 0.35 mₑ along b to 0.42 along a, with a harmonic mean of 0.38. Their density-of-states mass, with all bands and valleys, is 1.57 mₑ. At the edge's own wavevector, the next band lies 1.21 eV higher. Among the states within 0.1 eV of the edge, that vertical distance falls to about 1.05 eV.", "The remaining notes are on the crystal's structure and ground state.", "The crystal lies 59 meV per atom above another structure of this formula, a measured one (COD 1521250) in space group R-3m."]}, "run_times": {"this_property": ["r²SCAN+rVV10 single point with band energies, 3 runs (6 atoms, 80 k-points): from 5 s (bands at 1 k-point) to 10 s (bands at 198 k-points) on 4 vCPUs (AMD EPYC), summing to 23 s.", "r²SCAN+rVV10 single point with band energies, 4 runs (6 atoms, 80 k-points): from 6 s (bands at 218 k-points) to 7 s (bands at 320 k-points) on 16 vCPUs (AMD EPYC), summing to 26 s.", "BoltzTraP2, band interpolation and Boltzmann transport (6 atoms, 2 bands, 710 irreducible k-points): 38 s on 4 vCPUs (AMD EPYC).", "Together these used 11 vCPU-minutes."]}}